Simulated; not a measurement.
{"formula": "W2Ni3Ir4", "space_group": "C2/m", "property": "Mössbauer parameters", "of": {"nucleus": "193Ir"}, "method": {"name": "r²SCAN", "program": "dft", "known_error": "These runs use's own PAW data, which differ from the ground state's."}, "notes": ["Spin–orbit coupling is left out, which can move the gradients at and beside W and Ir. In our tests it moved some heavy elements' by next to nothing, and Bi's in Bi₂Se₃ by over half.", "Where the asymmetry is near 1, the signs and Vzz's axis say little."], "values": {"sites": {"Ir1": {"isomer_shift_mm_per_s": 0.9, "quadrupole_splitting_mm_per_s": -1.24, "Vzz_1e21_V_per_m2": -7.23, "asymmetry": 0.85, "Vzz_axis": "along its bonds to Ni and W"}, "Ir2": {"isomer_shift_mm_per_s": 0.86, "quadrupole_splitting_mm_per_s": 0.64, "Vzz_1e21_V_per_m2": 4.04, "asymmetry": 0.35, "Vzz_axis": "at 47° to its shortest bond (to Ni)"}}, "mean_isomer_shift_mm_per_s": 0.88}, "structure": {"cell": {"a": 8.399, "b": 3.79, "c": 7.9, "beta": 107.13}, "sites": [["W", "4i", 0.3305, 0, 0.7748], ["Ni", "2a", 0, 0, 0], ["Ni", "4i", 0.3313, 0, 0.4481], ["Ir", "4i", 0.0053, 0, 0.3388], ["Ir", "4i", 0.3385, 0, 0.1128]], "relaxed_in": "r²SCAN", "starting_structure": "a calculated one from the Alexandria database"}, "ground_state": {"method": "r²SCAN", "program": "dft", "energy_above_hull_meV_per_atom": 71, "magnetic_order": "none"}, "notes_on_the_results": {"notes": ["The parameters are for atoms at rest. Velocities are for the γ ray of 73 keV. The splitting has the sign of eQVzz, for the ground level's tabulated quadrupole moment Q of +751 mb (Stone, IAEA, INDC(NDS)-0833, 2021). A site's number counts its element's sites in the structure's order.", "By Löwdin's projections in the DFT code, Ir1's d orbitals hold 7.93 electrons, and dxy + dx²−y² − (dxz + dyz)/2 − dz² is −0.10, with z along the axis of Vzz; Ir2's d orbitals hold 7.91 electrons, and dxy + dx²−y² − (dxz + dyz)/2 − dz² is −0.05, with z along the axis of Vzz. These counts move charge from anions to cations, so they compare only between sites with like neighbours, and to about 0.03 electron. A positive imbalance makes Vzz more positive, but uneven p orbitals, which aren't counted, often outweigh it.", "The isomer shift is against Ir metal, from the density at the nucleus by a straight line that is fitted to the measured shifts of 7 sites. So few sites make the known error itself unsure, and five of them are complex ions, which we calculated in salts of our own choice."]}, "run_times": {"this_property": ["r²SCAN single point with electric field gradients (9 atoms, 3,456 k-points): 2.3 min on 16 vCPUs (Intel Xeon).", "r²SCAN single point with electric field gradients on a coarser k-mesh as a check (9 atoms, 1,600 k-points): 2.8 min on 4 vCPUs (Intel Xeon).", "r²SCAN single point (9 atoms, 768 k-points): 20 s on 16 vCPUs (AMD EPYC).", "Together these used 53 vCPU-minutes."]}}